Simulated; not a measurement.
{"formula": "In2(BF4)F", "space_group": "Cm", "property": "effective masses", "method": {"name": "r²SCAN+rVV10 without spin–orbit coupling or phonons, as the bare bands' conductivity masses, averaged over each edge's carriers at 300 K", "program": "The DFT code and BoltzTraP2 26.3.1", "known_error": "In our tests against HSE06 with spin–orbit coupling, r²SCAN's mean masses were 8% off for the electrons of 12 semiconductors and 13% off for the holes of nine, which were mostly too light."}, "notes": ["The layers lie in the ab plane.", "By the lengths of its bonds it only just counts as layered, so the mass within its layers needn't be that of separate sheets.", "A carrier's mass is the harmonic mean over directions.", "The distance to the next band is the least at one k-point, among the states within 0.1 eV of the edge.", "Spin–orbit coupling on its heavy atoms can change the masses markedly.", "Values are capped at 50 mₑ. A heavier mass is only rough, and the interpolation's noise can make it far too light.", "Coordinates of k are in the reciprocal axes of the conventional cell.", "The remaining notes are on the crystal's structure and ground state.", "The gap of a halide in r²SCAN+rVV10 is typically 25 to 35% too narrow, by our tests."], "values": {"electron_mass_mₑ": 0.15, "electron_masses_by_direction_mₑ": {"along a": 0.051, "along b": 1.3, "normal to the ab plane": 47}, "electron_mass_within_layers_mₑ": 0.099, "electron_density_of_states_mass_mₑ": 1.1, "effective_density_of_conduction_states_at_300_K_per_cm3": 3e+19, "conduction_bottom_at": "zone-boundary point k = (0, 1, 0.5)", "distance_to_the_next_conduction_band_eV": 0.91, "hole_mass_mₑ": 0.21, "hole_masses_by_direction_mₑ": {"along a": 0.071, "along b": 34, "normal to the ab plane": "over 50"}, "hole_mass_within_layers_mₑ": 0.14, "hole_density_of_states_mass_mₑ": 4.2, "effective_density_of_valence_states_at_300_K_per_cm3": 2.1e+20, "valence_top_at": "zone-boundary point k = (0, 1, 0)", "distance_to_the_next_valence_band_eV": 2.72}, "structure": {"cell": {"a": 5.496, "b": 8.391, "c": 5.816, "beta": 104.47}, "sites": [["In", "4b", 0, 0.2232, 0], ["B", "2a", 0.3703, 0, 0.4653], ["F", "2a", 0.1222, 0, 0.3071], ["F", "2a", 0.5452, 0, 0.3303], ["F", "2a", 0.9545, 0, 0.8119], ["F", "4b", 0.3922, 0.1382, 0.6023]], "relaxed_in": "r²SCAN+rVV10", "starting_structure": "a calculated one from the Alexandria database"}, "ground_state": {"method": "r²SCAN+rVV10", "program": "dft", "energy_above_hull_meV_per_atom": 38, "magnetic_order": "none"}, "notes_on_the_results": {"notes": ["The valence band comes within 0.02 eV of its top at the zone-boundary point k = (0, 1, 0.5) too.", "Holes, whose edge lies at the zone-boundary point k = (0, 1, 0): 0.071 mₑ along a, 33.5 along b and 470 normal to the ab plane, with a harmonic mean of 0.21. Within the layers the mass runs from 0.071 mₑ along a to 33.5 along b, with a harmonic mean of 0.14. Their band comes within 0.02 eV of that edge at the zone-boundary point k = (0, 1, 0.5), where the gap counts as direct. Their density-of-states mass, with all bands and valleys, is 4.15 mₑ. At the edge's own wavevector, the next band lies 2.81 eV lower. Among the states within 0.1 eV of the edge, that vertical distance falls to about 2.72 eV."]}, "run_times": {"this_property": ["r²SCAN+rVV10 single point with band energies, 5 runs (8 atoms, 84 k-points): from 8 s (bands at 129 k-points) to 14 s (bands at 320 k-points) on 16 vCPUs (AMD EPYC), summing to 58 s.", "r²SCAN+rVV10 single point with band energies (8 atoms, 84 k-points, bands at 1 k-point): 7 s on 4 vCPUs (AMD EPYC).", "BoltzTraP2, band interpolation and Boltzmann transport (8 atoms, 2 bands, 556 irreducible k-points): 9 s on 4 vCPUs (AMD EPYC).", "Together these used 17 vCPU-minutes."]}}